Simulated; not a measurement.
{"formula": "Fe3Al2Si3O12", "space_group": "Ia-3d", "property": "the elastic constants, and the bulk, shear and Young's moduli", "method": {"name": "small strains, starting from the crystal as relaxed in r²SCAN+D3", "program": "our DFT code", "run_in": "r²SCAN+D3", "as_run": ["Our DFT code strained the relaxed crystal, in r²SCAN+D3."], "in_general": "The cell is strained slightly along each independent direction, its atoms are relaxed, and the elastic constants are read from the stresses, in the ground state's own method and magnetic order. The moduli are Hill's means for a dense polycrystal at 0 K. They say how a perfect crystal gives at first, and nothing of when it yields or breaks. Our DFT code, VASP or ABINIT gives the forces and stresses, and our own scripts fit the constants to them. Outside our DFT code they also relax the atoms, and they correct VASP's stress for its cutoff."}, "notes": ["Our DFT code strained the relaxed crystal, in r²SCAN+D3."], "caution": "Some of these results are doubtful; see the notes after them.", "values": {"bulk_modulus_in_GPa": null, "shear_modulus_in_GPa": null, "Young's_modulus_in_GPa": null}, "structure": {"cell": {"a": 11.475}, "sites": [["Fe", "24c", 0.125, 0, 0.25], ["Al", "16a", 0, 0, 0], ["Si", "24d", 0.375, 0, 0.25], ["O", "96h", 0.0341, 0.0497, 0.6526]], "relaxed_in": "r²SCAN+D3", "starting_structure": "a measured one from the Crystallography Open Database"}, "notes_on_the_results": {"notes": ["Stiffness: no reliable result. A strained cell lies 0.3 meV per atom lower than it would if its stress were linear in the strain, so the stresses give no reliable elastic constants. That can happen where a strain lets an open shell's orbitals or spins settle into another state, or where the crystal is near an instability.", "A linear fit to the stresses all the same gives, in GPa, C₁₁ = 320, C₁₂ = 119, C₄₄ = 92.2 (atoms relaxed under strains of about 1%, averaged over magnetic domains). Hill's mean of those gives a bulk modulus of 186 GPa and a shear modulus of 95.4 GPa. These numbers may be far off, and don't count as results."], "on_the_method": {"caveats": ["D3's coefficients change steeply with this crystal's size, which may have given it a false cell, energy, modulus or magnetic order.", "Its ground state is ferrimagnetic by opposed spins, unequal in size or number, on sites that are all alike in the starting structure."]}}, "run_times": {"this_calculation": ["Our DFT code, r²SCAN+D3 relaxation in a fixed cell for the elastic constants, 7 runs (80 atoms, 72 k-points, spin-polarised): from 8.8 min (6 steps) to 15 min (5 steps) on 16 vCPUs, summing to 80 min.", "Our DFT code, r²SCAN+D3 single point for the elastic constants (80 atoms, 72 k-points, spin-polarised): 4.0 min on 16 vCPUs (Intel Xeon).", "Together these used 22 vCPU-hours."]}}